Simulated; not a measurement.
{"formula": "SrCa2Ge6", "space_group": "P6/mmm", "property": "orbital make-up of the electronic states", "method": {"name": "r²SCAN, with Löwdin's projections of the states", "program": "our DFT code", "known_error": "In our tests on 61 crystals, our DFT code and VASP agreed within 0.05 eV on a centre and 1 point on a share nine times in ten, but another choice of orbitals often changes a share by 10 to 60% of itself, and typically moves a centre by 0.1 eV, or by 0.3 for an early metal's d and 0.7 for a metal's p."}, "notes": ["Our DFT code projects the states on free atoms' orbitals, made orthogonal by Löwdin's method, and our own script averages over energy, so counts and shares are approximate.", "A shell's centre is the mean energy of the middle 80% of its filled states, over all its element's atoms, and its marks are the means around their 10% and 90% points. Its count includes its share of the bonds, so a formally empty shell has one too.", "Energies are from the Fermi level, and states are counted down to −17 eV. A shell may have gaps between its marks, so its centre is a mean and needn't be a level. Weight in a distant band can pull a mark far out, and the centre too.", "Densities of states are of both spins, and are converged to about 5%, except beside narrow peaks and in dips. Those at the Fermi level are averaged over about 0.1 eV, so beside a steep edge they take in its tail.", "The rest of the states lies in shells that aren't named, such as most elements' outer s, or in no orbital, as between the atoms. Most metals' empty p shells aren't projected on, so their neighbours' counts and shares take in part of that weight.", "The empty d shells of Sr and Ca are projected on for the shares, and not for the counts.", "The d shells of Sr and Ca are wide enough to take in part of the neighbours' states, so their weight at the Fermi level can be too high."], "values": {"filled_shells": {"Ge 4s": {"electrons_per_atom": 1.5, "centre_eV": -8.5, "lower_mark_eV": -11.3, "upper_mark_eV": -2.0}, "Ge 4p": {"electrons_per_atom": 3.1, "centre_eV": -3.13, "lower_mark_eV": -8.1, "upper_mark_eV": -0.7}}, "states_at_the_fermi_level_per_eV_per_atom": 0.41, "mean_states_per_eV_per_atom_in_ranges_from_the_fermi_level": {"−1.5 to 0 eV": 0.48, "−0.3 to 0 eV": 0.45, "0 to 0.3 eV": 0.36, "0 to 1.5 eV": 0.4}, "shares_at_the_fermi_level_percent": {"Ge 4p": 53, "Ge 4s": 19, "Ca 3d": 14, "Sr 4d": 8, "the rest": 5}, "states_at_the_fermi_level_per_eV_per_atom_of_its_element": {"Sr 4d": 0.3, "Ca 3d": 0.25, "Ge 4s": 0.12, "Ge 4p": 0.32}}, "structure": {"cell": {"a": 7.612, "c": 4.306}, "sites": [["Sr", "1a", 0, 0, 0], ["Ca", "2c", "1/3", "2/3", 0], ["Ge", "6k", 0.3364, 0, 0.5]], "relaxed_in": "r²SCAN", "starting_structure": "a calculated one from the Alexandria database"}, "ground_state": {"method": "r²SCAN", "program": "our DFT code", "energy_above_hull_meV_per_atom": 141, "magnetic_order": "none"}, "notes_on_the_results": {"notes": ["Within 1.5 eV of the Fermi level the density of states, per eV and atom and averaged over about 0.1 eV, is highest (0.59) at −0.50 eV. Within 1.5 eV of the Fermi level it is lowest (0.31) at +0.50 eV."]}, "run_times": {"this_property": ["Our DFT code, r²SCAN single point with density of states, 2 runs (9 atoms, 288 k-points, 1,500-point k-mesh for the density of states): 17 s each on 16 vCPUs (Intel Xeon).", "Of these, the runs added for the analysis of the shells (methods run: r²SCAN) used 4.5 vCPU-minutes.", "Of these, the runs added for the analysis of the Fermi level (methods run: r²SCAN) used 4.5 vCPU-minutes.", "A calculation may also rest on runs that weren't added for it."]}}